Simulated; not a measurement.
{"property": "binding of a point defect to a dislocation", "host": "ZnO", "host_structure": "wurtzite", "dislocation": "threading mixed (a+c) dislocation", "burgers_vector": "1/3⟨11-23⟩, 6.13 Å long", "line": "[0001]", "glide_plane": "{1-100}", "form": "a bonding from a further search", "defect": "Fe in place of Zn", "series": ["Substitutes for Zn, and its vacancy, at the threading mixed (a+c) dislocation in ZnO, by defect", "Fe in place of Zn at the dislocations of ZnO, by dislocation"], "definition": "The defect's energy in the perfect crystal less that at its best place found at the core, each over the same cell without it, so that a positive value means attraction. The defect is defined by the atoms added and removed, and may take any shape. The main value has the Fermi level at the middle of each method's own gap, and on each side the charge that HSE06 makes stable there, among those found. The cores' own bands keep their filling.", "cell": "A periodic cell of 672 atoms, 10.4 Å long along the line, has two straight dislocations of opposite sign. Each lies 17 Å from the nearest other, and the cell was strained to cancel its mean stress, except along the line. One dislocation takes the defect.", "method": "Plane-wave PAW DFT in our DFT code, at 0 K, with no vibrations or spin–orbit coupling. Every run has a cutoff of 330 eV (the middle of its fade, and below the program's default for many elements) and Gaussian smearing of 0.01 eV. r²SCAN relaxed the structures, at its own lattice. The values in HSE06 and a dielectric-dependent r²SCAN hybrid (23.0% exact exchange, which is 1/ε∞ in r²SCAN) are single points on those. Each supercell's energy follows our DFT code's search for lower electronic states, magnetic ones included. The reference is a perfect supercell of 672 atoms with the same length along the line. Forces are under 0.02 eV/Å, at the k-point (¼, ¼, ¼). Charged cells have Kumagai and Oba's correction, with r²SCAN's static permittivity (a mean of 9.1), and the two cells are aligned by the potential at the atoms farthest from the cores. A charge counts only where our own test finds its carriers bound to the defect, and not spread through the cell or along a core. A carrier that only a hybrid's own relaxation would trap is missed.", "search": "At the core the learned potential PET-OMat made 65 relaxations, from unlike sites and from random leaps. At each charge of the main search another learned potential relaxed 45 starts. DFT relaxed 17 structures: the lowest of those and some sites picked for their strain or bonding, and at other charges its own lowest. The perfect crystal was searched likewise, with 3 in DFT.", "known_errors": "This kind of calculation missed its small check against measurements. In Si, r²SCAN binds neutral O 44% and neutral B 90% more strongly than measured, and neutral Au 53% more weakly, though measurements average over sites. A weaker check of sites, mostly against images of nitride alloys, passed with 9 of 10: in eight cases in GaN, AlN and diamond (four from one experiment) r²SCAN puts the solute on the observed side of the core, as its size alone would, and in GaN it picks the dislocation that gathers more Al, but not the one that gathers more Mg. Binding energies in other hosts, and the charge levels, are unchecked. In 15 repeats, a cell with 1.8 times the atoms changed r²SCAN's binding by 0.025 eV (3%) on average, and by up to 0.08 eV (20%) for a charged dopant in GaAs. In 5, a longer line changed it by 0.016 eV (1%) on average. In 29 random cases, two searches from different seeds, one twice as wide and neither with exchanges of atoms, gave main values within 0.05 eV in 25. For a vacancy and an interstitial in SiC they differed by 0.6 and 0.7 eV (19 and 66%). In 6 cases the energy at some charge differed by over 0.1 eV, so the other charges and the levels are less sure. On 67 bindings in 14 semiconductors, r²SCAN in VASP differed by 0.024 eV (2%) on average, and at most by 0.18 eV (43%), for Cu in InP. That leaves out five in which VASP ended in another spin state, and those in which it gave no value. In 58 tests of r²SCAN, PBEsol and RPBE on small cells, these settings gave forces within 0.5% of those at 600 eV with the default cores.", "doubts": ["Some of these results are doubtful; see the notes after them."], "charge": {"at_the_core": 1, "in_the_perfect_crystal": 1}, "binding_energy_eV": {"HSE06": 0.37, "dielectric-dependent r²SCAN hybrid": 0.36}, "by_charge": {"+2": {"r²SCAN at the core": "4 O at 1.76–1.85 Å, 4.0 μB", "r²SCAN in the perfect crystal": "not calculated"}, "+1": {"r²SCAN at the core": "4 O at 1.83–1.90 Å, 5.0 μB", "r²SCAN in the perfect crystal": "4 O at 1.90 Å, 5.0 μB"}, "0": {"r²SCAN at the core": "3 O at 1.86–1.89 Å, 4.0 μB, and metastable, as freeing carriers to a band gains 0.36 eV", "r²SCAN in the perfect crystal": "leaves electrons in a band"}, "−2": {"r²SCAN at the core": "leaves electrons in a band", "r²SCAN in the perfect crystal": "not calculated"}}, "charge_levels": {"about": "Transitions between the charges that count, in eV above the perfect crystal's valence edge, so with no shallow, hydrogen-like ones. HSE06 has only the charges that r²SCAN makes stable, or nearly so, in or near its gap, at the core or in the crystal. The core's are given only within the window in which the clean core stays neutral, as judged by the clean array's bands and by opening or forming a bond to trap two carriers, with like trials of one. Here it's narrowed by a deeper trap, which separate runs found by relaxing a guest's charged form without the guest.", "r²SCAN": {"crystal's_gap": 1.26, "in_the_perfect_crystal": "none found", "window": [0.11, 1.19]}, "HSE06": {"crystal's_gap": 2.54, "in_the_perfect_crystal": "none found", "window": [0.33, 2.45], "at_the_core": {"+2/+1": 0.49, "+1/0": 2.39}, "binding_eV_with_the_Fermi_level_at_the_window's_ends": [0.43]}}, "structures_in_r²SCAN": {"about": "Of the main states. Atoms are given in Å from the guest, with z along the line, and at the core y normal to {1-100}. The crystal's nearest neighbours are 1.97 Å apart. A Löwdin charge depends on its basis, and suits only a comparison of the two places.", "clean_core": {"period_ang": 5.21, "in_5.21_ang_of_line": {"rings_of_3_4_5_or_7_atoms": {"4": 2}, "atoms_without_their_four_usual_neighbours": {"Zn bonded to 3 O": 1, "Zn bonded to 5 O": 1}}, "shortest_and_longest_bonds_ang": {"Zn–O": [1.88, 2.33]}, "least_and_greatest_bond_angle_deg": [82, 165]}, "at_the_core": {"ang_from_the_core's_middle": 4.3, "side": "the extra half-plane's (compressed)", "clean_site's_Voronoi_volume_percent_over_the_crystal's": -6.5, "clean_site's_neighbours": {"O": 4}, "electron's_potential_energy_at_the_clean_site_over_the_far_atoms'_eV": -0.1, "nearest_atoms": "4 O at 1.83–1.90 Å", "ang_off_its_site": 0.14, "host_atoms_that_moved_over_0.3_bonds": 0, "Lowdin_charge_e": 1.55, "moment_added_to_the_cell_muB": 5.0, "guest's_Hirshfeld_moment_muB": 3.96, "charge_correction_eV": 0.05, "atoms": ["Fe 0.00 0.00 0.00", "O 1.35 -0.87 -0.88", "O -1.59 -1.01 -0.21", "O -0.17 1.75 -0.72", "O -0.09 0.01 1.90", "Zn -1.50 -0.95 -2.23", "Zn 1.64 -0.77 2.32", "Zn -1.14 -2.71 0.81", "Zn 1.54 2.73 -0.37", "Zn -0.05 1.89 2.55", "Zn 3.10 -0.03 -0.73", "Zn -3.15 -0.02 0.50", "O 2.95 0.04 1.23", "Zn -1.68 2.75 0.12", "O -0.01 -0.11 -3.24", "Zn -0.03 1.78 -2.73", "Zn 1.65 -1.08 -2.82", "O 1.42 2.75 1.58", "O 0.57 -3.47 0.33", "Zn -1.50 -0.91 3.08"]}, "in_the_perfect_crystal": {"nearest_atoms": "4 O at 1.90 Å", "ang_off_its_site": 0.04, "host_atoms_that_moved_over_0.3_bonds": 0, "Lowdin_charge_e": 1.6, "moment_added_to_the_cell_muB": 5.0, "guest's_Hirshfeld_moment_muB": 4.01, "charge_correction_eV": 0.06, "atoms": ["Fe 0.00 0.00 0.00", "O -1.56 -0.90 -0.61", "O 0.00 1.80 -0.61", "O 1.56 -0.90 -0.61", "O 0.00 0.00 1.90", "O 0.00 0.00 -3.21", "Zn -1.64 -0.95 2.62", "Zn 0.00 1.90 2.62", "Zn 1.64 -0.95 2.62", "Zn 0.00 1.88 -2.64", "Zn -1.63 -0.94 -2.64", "Zn 1.63 -0.94 -2.64", "Zn -1.64 2.82 0.00", "Zn -3.27 0.01 0.00", "Zn 3.27 0.01 0.00", "Zn 1.64 2.82 0.00", "Zn 1.62 -2.84 0.00", "Zn -1.62 -2.84 0.00"]}}, "notes_on_the_results": {"doubts": ["Atoms over two bonds from the defect moved by up to 0.5 Å, so the core has shifted or been rebuilt, and the value holds for one defect in each 10 Å of line."]}, "run_times": ["r²SCAN relaxation of the host alone in the dipole's cell, with a search for lower electronic states, in our DFT code (672 atoms): 1,126 s on 32 vCPUs (AMD EPYC).", "a search of a defect's sites and shapes, with the learned potential PET-OMat, 2 runs (672 atoms): 151 to 174 s each on 16 vCPUs (Intel Xeon).", "r²SCAN relaxation of the defect in the dipole's cell, with a search for lower electronic states, in our DFT code, 17 runs (672 atoms): 71 to 217 s each on one H100.", "relaxations with a learned potential, and not DFT, 8 runs (672 atoms): 4 to 19 s each on one shared H100.", "r²SCAN relaxation of the host after the guest has left, in the dipole's cell, with a search for lower electronic states, in our DFT code, 3 runs (672 atoms): 43 to 52 s each on one H100.", "HSE06 single point of the defect in the dipole's cell, with a search for lower electronic states, in our DFT code, 4 runs (672 atoms): 160 to 235 s each on one H100.", "HSE06 single point of the host alone in the dipole's cell, with a search for lower electronic states, in our DFT code (672 atoms): 87 s on one H100.", "r²SCAN relaxation of carriers that the clean core traps, in the dipole's cell, with a search for lower electronic states, in our DFT code, 6 runs (672 atoms): 1,038 to 6,710 s each on 32 vCPUs (AMD EPYC, Intel Xeon).", "dielectric-dependent r²SCAN hybrid single point of the defect in the dipole's cell, with a search for lower electronic states, in our DFT code (672 atoms): 211 s on one H100.", "dielectric-dependent r²SCAN hybrid single point of the host alone in the dipole's cell, with a search for lower electronic states, in our DFT code (672 atoms): 110 s on one H100.", "r²SCAN relaxation of the host alone in the perfect supercell, with a search for lower electronic states, in our DFT code (672 atoms): 620 s on 32 vCPUs (AMD EPYC).", "r²SCAN relaxation of the defect in the perfect supercell, with a search for lower electronic states, in our DFT code, 3 runs (672 atoms): 80 to 98 s each on one H100.", "HSE06 single point of the defect in the perfect supercell, with a search for lower electronic states, in our DFT code (672 atoms): 179 s on one H100.", "HSE06 single point of the host alone in the perfect supercell, with a search for lower electronic states, in our DFT code (672 atoms): 86 s on one H200.", "dielectric-dependent r²SCAN hybrid single point of the defect in the perfect supercell, with a search for lower electronic states, in our DFT code (672 atoms): 236 s on one H100.", "dielectric-dependent r²SCAN hybrid single point of the host alone in the perfect supercell, with a search for lower electronic states, in our DFT code (672 atoms): 106 s on one H200."]}